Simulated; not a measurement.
{"formula": "C7H5I2O2Re", "space_group": "C2/m", "property": "relaxed structure and formation energy", "method": {"name": "r²SCAN+rVV10", "program": "dft", "known_error": "On molecular and organic crystals with hydrogen in our tests, none with a Hubbard U, it put 14 formation energies 0.1 eV per atom below their measured enthalpies, and made volumes 5% too small, on average. Its competing phases and elements may have used any of our builds. Put on one zero, their energies agreed within 0.13 meV per atom in nine of ten, but about one magnetic run in fifty ended in another state."}, "notes": ["The values with spin–orbit coupling rest on a further run, with no atom moved. All the others leave it out.", "The hull is built from a list of measured and predicted phases of these elements, in the same method. Most of those were relaxed by a learned potential and then loosely by DFT, which in a few left the potential's cell as it was.", "In our tests the cohesive energies of 22 transition metals missed by 0.4 eV per atom on average, and a compound carries its elements' errors in proportion.", "The formation energy leaves out zero-point energy, which matters with so much hydrogen.", "The cohesive energy is relative to free atoms, and not to free molecules.", "An organic compound can lie far above the hull and still keep, since its bonds change only over high barriers.", "The groups are judged by their atoms' distances, and leave out bonds to metals.", "A label such as H1 counts that element's sites, in the structure's order.", "Our list of phases has no other structure of this formula, so none was compared.", "In a crystal of molecules, the gap in r²SCAN+rVV10 was typically 35 to 45% narrower than by G₀W₀ in our tests."], "structure": {"cell": {"a": 13.172, "b": 9.069, "c": 9.122, "beta": 108.4}, "sites": [["Re", "4i", 0.2331, 0, 0.243], ["H", "4i", 0.4194, 0, 0.1111], ["H", "8j", 0.1009, 0.2594, 0.7297], ["H", "8j", 0.1397, 0.3503, 0.4711], ["C", "4i", 0.405, 0, 0.2212], ["C", "8j", 0.1064, 0.3722, 0.695], ["C", "8j", 0.1279, 0.4204, 0.5599], ["C", "8j", 0.1381, 0.1675, 0.185], ["O", "8j", 0.0867, 0.2724, 0.1568], ["I", "4i", 0.129, 0, 0.4677], ["I", "4i", 0.1839, 0, 0.9226]], "relaxed_in": "r²SCAN+rVV10", "before_relaxation": {"source": "a measured one from the Crystallography Open Database", "space_group": "C2/m", "cell": {"a": 13.389, "b": 9.29, "c": 9.128, "beta": 107.67}, "sites": [["Re", "4i", 0.2322, 0, 0.2377], ["H", "4i", 0.4026, 0, 0.104], ["H", "8j", 0.1134, 0.2844, 0.7378], ["H", "8j", 0.1305, 0.3723, 0.4965], ["C", "4i", 0.3937, 0, 0.201], ["C", "8j", 0.1146, 0.3805, 0.71], ["C", "8j", 0.1245, 0.4298, 0.5768], ["C", "8j", 0.1378, 0.168, 0.1839], ["O", "8j", 0.0912, 0.2679, 0.1598], ["I", "4i", 0.1366, 0, 0.4669], ["I", "4i", 0.1754, 0, 0.9198]]}}, "values": {"formation_energy_eV_per_atom": -0.208, "energy_above_hull_meV_per_atom": 209, "cohesive_energy_eV_per_atom": 5.05, "band_gap_eV": 2.12, "gap_is_direct": false, "least_direct_gap_eV": 2.19, "density_g_per_cm3": 3.6, "volume_Å3_per_atom": 15.21, "magnetic_order": "none", "formation_energy_with_spin_orbit_eV_per_atom": -0.2, "band_gap_with_spin_orbit_eV": 2.04, "least_direct_gap_with_spin_orbit_eV": 2.1, "covalent_groups_of_non_metals_per_formula_unit": {"C5H5": 1, "CO": 2}, "dimensions_of_bonding": 0, "is_polar": false, "nearest_neighbours_Å": {"H–C": 1.08, "C–O": 1.15, "Re–C": 1.93, "Re–I": 2.79}, "neighbours": {"Re": "7 C (2 at 1.93 and 5 at 2.24 to 2.33 Å, the nearest two 104° apart) and 2 I at 2.79 and 2.80 Å", "H1, H2 and H3": "1 C at 1.08 Å", "C1, C2 and C3": "1 H at 1.08 Å, 2 C at 1.42 to 1.44 Å (C–C–C 107 to 109°) and 1 Re at 2.24 to 2.33 Å", "C4": "1 O at 1.15 Å and 1 Re at 1.93 Å (O–C–Re 176°)", "O": "1 C at 1.15 Å", "I1 and I2": "1 Re at 2.79 to 2.80 Å"}, "shortest_distances_of_other_pairs_Å": {"Re–O": 3.08}, "lowest_mixture_of_other_formulas": [{"formula": "(H3O)I·2H2O", "space_group": "Cc", "share_of_atoms": 0.431, "formation_energy_eV_per_atom": -0.923, "structure_is_by_analogy": true}, {"formula": "C", "share_of_atoms": 0.391}, {"formula": "ReI3", "space_group": "P2_1/m", "share_of_atoms": 0.105, "formation_energy_eV_per_atom": -0.072, "structure_is_from": "the Materials Project"}, {"formula": "Re2C", "space_group": "P6_3/mmc", "share_of_atoms": 0.049, "formation_energy_eV_per_atom": -0.104, "structure_is_from": "the Materials Project"}, {"formula": "CH4", "space_group": "I-43m", "share_of_atoms": 0.025, "formation_energy_eV_per_atom": -0.258, "structure_is_from": "the Materials Project"}], "energy_above_that_mixture_meV_per_atom": 209}, "measured": ["Measured at an unlisted temperature: a = 13.389 Å, b = 9.290 Å, c = 9.128 Å and β = 107.67° (Green Chemistry, 2014; COD 7214125). The relaxed volume is 4.4% smaller. In the measured cell, the relaxed fractional coordinates put every atom but H within 0.20 Å of its measured place, and every H within 0.36 Å. A measured place of H is often rough, above all where it was found with X-rays, which hardly see H and put it too near the atom that it is bonded to. One C atom's nearest O in the measured crystal lies at 1.10 Å, and in the relaxed one those two lie 1.15 Å apart. Either the calculation or the measurement may be at fault, since published coordinates are often much less sure than the cell.", "Measured: volume 15.91 Å³/atom (293 K, diffraction)."], "notes_on_the_results": {"notes": ["DFT reaches this structure both by itself and after a learned potential has taken the relaxation's first steps. No distortion of lower symmetry was looked for, except any that an order of spins or orbitals brings, so the crystal may be unstable against one.", "The strongest bonds, judged by their lengths, form separate ReH₅C₇O₂I₂ groups, and the shortest contact between those is H–O at 2.82 Å. Between atoms other than H it is O–O at 3.05 Å.", "The formation energy is relative to hcp Re, H₂ molecules, graphite, O₂ molecules and solid I₂.", "No moments survive from a start with parallel spins.", "The band gap is indirect, from the zone-boundary point k = (1, 0, 0) to a point near k = (0.67, 0, 0.33). At their nearest, the two edges' k-points lie 0.25 Å⁻¹ apart. The least direct gap lies at a point near k = (0.68, 0, 0.1). Here k is in the reciprocal axes of the conventional cell."]}, "run_times": {"relaxation_and_ground_state": ["The learned potential PET-MAD, first guess at the structure, which DFT may not use (34 atoms): 18 s on 4 vCPUs (Intel Xeon).", "r²SCAN+rVV10 single point, 2 runs (34 atoms, 18 k-points, spin-polarised): 12 to 20 s each on 16 vCPUs (Intel Xeon).", "r²SCAN+rVV10 single point (34 atoms, 18 k-points): 20 s on 4 vCPUs (Intel Xeon).", "r²SCAN+rVV10 relaxation, 4 runs (34 atoms): from 14 s (18 k-points, 7 steps) to 25 s (18 k-points, 13 steps) on 16 vCPUs, summing to 76 s.", "r²SCAN+rVV10 single point with band energies, 3 runs (34 atoms, 18 k-points): from 12 s (bands at 77 k-points) to 20 s (bands at 15 k-points) on 16 vCPUs, summing to 44 s.", "r²SCAN+rVV10+SOC single point with band energies (34 atoms, 18 k-points, bands at 12 k-points): 32 s on 16 vCPUs (Intel Xeon).", "Together these used 52 vCPU-minutes."]}}